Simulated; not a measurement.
{"formula": "Ho6RhBi2", "space_group": "P-62m", "property": "phonon spectrum", "method": {"name": "harmonic phonons by finite displacements in r²SCAN+rVV10", "program": "Our DFT code for the forces and phonopy 4.13 for the interpolation, with our own scripts for the force constants and sums", "known_error": "In our tests on crystals that r²SCAN makes magnetic metals, the highest optical frequency at Γ, without any longitudinal shift, was typically 4% from the measured one and at worst 19% (12 crystals), but it gave a stable ferromagnet (hcp Co) a large imaginary mode in two programs."}, "notes": ["The force constants are from frozen waves at 6 distinct wavevectors, on a superlattice that is at least 16 Å across.", "The electrons are smeared by 0.15 eV, which weakens any anomaly that comes from the Fermi surface.", "The sums over the modes are given whether or not the crystal survives to each temperature, and leave out anharmonicity, thermal expansion, the electrons' part and the spins' part.", "The sums also lack the part of the 4f electrons that are held in the core.", "The k-points can move a metal's low modes far: in our tests a denser mesh raised one by half in one metal, and made a large imaginary one real in another.", "The spectrum is that of this magnetic state, and weak moments that the real metal lacks could hide an instability.", "An instability that the Fermi surface causes between the calculated wavevectors could be missed, as could a weak one to a uniform strain.", "The Debye temperature is that of a Debye spectrum with the same mean frequency, and can lie far from the usual one, which rests on the sound waves.", "The dispersion's lines are in the reciprocal axes of the conventional cell, and run from Γ up to the wave that doubles the primitive cell. A point with * is interpolated, which is least sure for the lowest branches, and can make a real mode imaginary.", "The vibrations are calculated without spin–orbit coupling, which can shift them with such heavy atoms.", "Our tests of these vibrations against measurement had no crystal with a partly filled 4f shell in the core.", "The remaining notes are on the crystal's structure and ground state.", "Ho is calculated as trivalent, with its 4f electrons held in the core, so their moment and levels are left out. Its PAW file is pslibrary's, regenerated with an added f projector that was set by agreement with VASP.", "The ground state's values with spin–orbit coupling are our DFT code's without it, plus the changes that VASP finds in r²SCAN, since our DFT code can't add it with our PAW files that hold 4f electrons in the core.", "r²SCAN+rVV10 can give a metal moments that are too large, or that the real one lacks, and can choose the wrong order."], "caution": "Some of these results are doubtful; see the notes after them.", "values": {"has_imaginary_modes": false, "highest_frequency_cm-1": 150, "optical_frequencies_at_gamma_cm-1": [50, 50, 71, 73, 73, 73, 75, 78, 78, 79, 90, 90, 97, 97, 107, 107, 116, 116, 116, 117, 124, 124, 125, 137], "frequencies_at_zone_boundary_cm-1": {"L": [25, 34, 51, 63, 65, 66, 68, 72, 78, 78, 83, 86, 87, 88, 90, 91, 95, 106, 109, 114, 115, 115, 116, 118, 123, 125, 150], "M": [32, 37, 46, 47, 56, 58, 63, 68, 72, 72, 76, 81, 82, 87, 97, 98, 101, 101, 106, 107, 110, 113, 123, 125, 126, 129, 136], "A": [33, 33, 50, 54, 70, 70, 71, 71, 83, 86, 86, 87, 87, 88, 88, 91, 98, 98, 104, 104, 105, 109, 114, 116, 131, 131, 148]}, "dispersion_cm-1": {"(ζ, 0, 0)": {"ζ = 0": [0, 0, 0, 50, 50, 71, 73, 73, 73, 75, 78, 78, 79, 90, 90, 97, 97, 107, 107, 116, 116, 116, 117, 124, 124, 125, 137], "ζ = 1/4*": [20, 24, 36, 45, 55, 64, 64, 69, 71, 77, 80, 80, 81, 88, 93, 99, 101, 104, 106, 109, 113, 114, 120, 125, 126, 127, 136], "ζ = 1/2": [32, 37, 46, 47, 56, 58, 63, 68, 72, 72, 76, 81, 82, 87, 97, 98, 101, 101, 106, 107, 110, 113, 123, 125, 126, 129, 136]}, "(ζ, ζ, 0)": {"ζ = 0": [0, 0, 0, 50, 50, 71, 73, 73, 73, 75, 78, 78, 79, 90, 90, 97, 97, 107, 107, 116, 116, 116, 117, 124, 124, 125, 137], "ζ = 1/3*": [38, 38, 50, 51, 54, 54, 62, 62, 74, 79, 79, 80, 80, 89, 91, 100, 100, 103, 107, 107, 108, 108, 125, 127, 127, 127, 136], "ζ = 1/2": [32, 37, 46, 47, 56, 58, 63, 68, 72, 72, 76, 81, 82, 87, 97, 98, 101, 101, 106, 107, 110, 113, 123, 125, 126, 129, 136]}, "(0, 0, ζ)": {"ζ = 0": [0, 0, 0, 50, 50, 71, 73, 73, 73, 75, 78, 78, 79, 90, 90, 97, 97, 107, 107, 116, 116, 116, 117, 124, 124, 125, 137], "ζ = 1/4": [35, 35, 43, 43, 56, 60, 63, 74, 74, 80, 80, 84, 84, 93, 93, 98, 98, 104, 104, 105, 112, 112, 116, 128, 128, 130, 143], "ζ = 1/2": [33, 33, 50, 54, 70, 70, 71, 71, 83, 86, 86, 87, 87, 88, 88, 91, 98, 98, 104, 104, 105, 109, 114, 116, 131, 131, 148]}}, "density_of_states": {"bin_width_cm-1": 10, "percent_of_modes": [0, 0, 2, 6, 4, 6, 9, 11, 13, 12, 11, 10, 11, 3, 2]}, "mean_frequency_cm-1": 88, "mean_frequency_by_element_cm-1": {"Ho": 89, "Rh": 87, "Bi": 84}, "debye_temperature_of_the_mean_frequency_K": 169, "widest_gap_cm-1": 0, "zero_point_energy_meV_per_atom": 16.4, "vibrational_free_energy_meV_per_atom": {"50 K": 15, "100 K": 6, "200 K": -26, "298 K": -71, "600 K": -252, "1000 K": -552}, "vibrational_entropy_J_per_K_mol_atoms": {"50 K": 9.6, "100 K": 22.6, "200 K": 38.6, "298 K": 48.3, "600 K": 65.6, "1000 K": 78.3}, "isochoric_heat_capacity_J_per_K_mol_atoms": {"50 K": 15.0, "100 K": 21.6, "200 K": 24.0, "298 K": 24.5, "600 K": 24.8, "1000 K": 24.9}, "isochoric_specific_heat_at_298_K_J_per_g_K": 0.146, "mean_on_site_force_constant_N_per_m": {"Ho": 86, "Rh": 55, "Bi": 95}, "rms_displacement_along_one_axis_at_298_K_Å": {"Ho": 0.098, "Rh": 0.149, "Bi": 0.087}, "rms_displacement_along_one_axis_at_0_K_Å": {"Ho": 0.037, "Rh": 0.05, "Bi": 0.033}, "rms_displacement_by_axis_at_298_K_Å": {"Ho": {"c": 0.107, "perpendicular to c": 0.094}, "Rh": {"c": 0.086, "perpendicular to c": 0.172}, "Bi": {"c": 0.09, "perpendicular to c": 0.086}}}, "structure": {"cell": {"a": 8.279, "c": 4.094}, "sites": [["Ho", "3f", 0.3956, 0, 0], ["Ho", "3g", 0.7622, 0, 0.5], ["Rh", "1a", 0, 0, 0], ["Bi", "2d", "1/3", "2/3", 0.5]], "relaxed_in": "r²SCAN+rVV10", "starting_structure": "a calculated one from the Materials Project"}, "ground_state": {"method": "r²SCAN+rVV10", "program": "our DFT code", "energy_above_hull_meV_per_atom": 10, "magnetic_order_without_4f_moments": "ferromagnetic"}, "notes_on_the_results": {"notes": ["Those differ slightly, which adds to the error of any difference between the runs, and can by itself fail a check.", "The zone's boundary is listed only where a wave doubles the cell. The softest mode there has 65% of its kinetic energy on Ho and 29% on Rh. Rh moves furthest.", "The spectrum has no gap wider than 6 cm⁻¹.", "The forces are those of its calculated ferromagnetic order at 0 K.", "The remaining notes are on the crystal's structure and ground state.", "Its lanthanide's own metal may have a lower magnetic order or stacking than we have counted, which could raise the energy above the hull slightly."]}, "run_times": {"this_property": ["Our DFT code, r²SCAN+rVV10 single point, 37 runs (spin-polarised): from 77 s (9 atoms, 432 k-points) to 27 min (36 atoms, 108 k-points) on 16 vCPUs (Intel Xeon), summing to 7.4 h.", "Our DFT code, r²SCAN+rVV10 single point, 3 runs (36 atoms, 108 k-points, spin-polarised): 47 to 50 min each on 16 vCPUs (Intel Xeon), summing to 2.5 h.", "phonopy, phonon spectrum and thermal properties from given force constants (9 atoms): 2 s on 4 vCPUs (AMD EPYC).", "phonopy, phonon density of states from given force constants (9 atoms): 2 s on 4 vCPUs (AMD EPYC).", "phonopy, phonon dispersion from given force constants (9 atoms): 2 s on 4 vCPUs (AMD EPYC).", "Together these used 159 vCPU-hours."]}}